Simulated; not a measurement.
{"molecule": "Cr(CO)6", "what": "The cross section and rate for the ionisation of hexacarbonylchromium by electrons, with its polarisability, in the gas", "formula": "C6CrO6", "ligands": {"CO": "carbonyl"}, "about": "Each species is calculated as one molecule in vacuum, in its lowest form found. Molecules are chosen to fill series, and some have never been made.", "series": ["The ions of M(CO)6, in the gas", "The ions of Cr(CO)5L (L neutral), in the gas", "The ions of Cr(CO)ₙ, in the gas"], "method": {"structure": "The lowest form found of the neutral, a singlet, from starts that the learned potential OrbMol-v2 proposed. It was relaxed in ωB97X-D3(BJ), in PySCF.", "cross_section": "The binary-encounter-Bethe (BEB) model of Kim and Rudd (Phys. Rev. A 50, 3954), a formula with no fitted constant, on the binding and kinetic energies of Hartree–Fock orbitals from PySCF 2.15.1. Those are in def2-TZVP. The level with the largest share (100%) of the orbital that ωB97X-D3(BJ)'s ion lacks is moved to ωB97M-V's vertical ionisation energy, as is any that lies above that, and the others keep Hartree–Fock's energies, which are often too deep. The rates depend strongly on those levels, so they're rougher than the peak. It's the total over all the ions that a collision gives, but leaves out excitation followed by autoionisation. Orbitals of like energies are listed together. Atoms beyond Ne have that basis uncontracted, and SBKJC core potentials, after Huo and Kim (Chem. Phys. Lett. 319, 576). Ionisation from those cores is left out.", "on_G₀W₀'s_levels": "The same sum, on ωB97X-D3(BJ)'s orbitals in that basis, with their binding energies from PySCF's G₀W₀ (density-fitted, by analytic continuation), and with no level moved. Each estimates a band of the photoelectron spectrum, without spin–orbit coupling, though beyond about 20 eV a real band often breaks up into satellites. Levels that DFT puts deeper than 40 eV only keep DFT's energies, and are marked so. A level's make-up is Löwdin's, in the free atoms' orbitals.", "dipole_and_polarisability": "ωB97M-V without its VV10 term, in PySCF, with all electrons in x2c-TZVPPall and diffuse functions. The polarisability is the electronic part alone, from the dipole in small static fields."}, "checks_against_measurements": ["On 1 measured peak cross section of a transition metal's compound, BEB on Hartree–Fock's levels is off by 0.30 Å² (2.0%), but that is too few to judge. BEB on G₀W₀'s levels is off by 9.7%.", "The rates, and the cross sections away from the peak, aren't checked.", "On 23 measured first photoelectron bands of transition metals' compounds (mostly closed shells), G₀W₀ is off by a mean of 0.25 eV (2.6%) and at most 0.7 eV, which passes the limit of 5% that was set beforehand. Their deeper levels aren't checked.", "On 16 measured polarisabilities (of hydrides, halides, three metallocenes and OsO4), ωB97M-V is off by a mean of 0.31 Å³ (3.6%), which passes the limit of 6% that was set beforehand, as do its trends. It had no case like this one, so this counts as unchecked."], "doubts": ["Some of these results are doubtful; see the notes after them."], "vertical_ionisation_energy_eV": {"ωB97M-V": 8.28, "PBE0-D3(BJ)": 8.59, "r²SCAN-D4": 8.81, "B2GP-PLYP-D3(BJ)": 9.35}, "Hartree–Fock_orbitals_[binding_eV,kinetic_eV,electrons]": [[9.6, 91.7, 6, "moved to the ionisation energy"], [16.3, 54.2, 6], [16.9, 54.8, 4], [17.4, 54.6, 12], [18.2, 49.6, 12], [19.9, 55.9, 2], [22.1, 70.5, 10], [23.5, 51.7, 2], [41.3, 77.6, 12], [61.5, 83.2, 6], [96.6, 45.8, 2], [309.8, 436.2, 12], [562.3, 794.4, 12]], "BEB_cross_section_Å²": {"10 eV": 0.5, "12 eV": 1.08, "15 eV": 1.82, "20 eV": 3.9, "30 eV": 9.62, "50 eV": 15.6, "70 eV": 17.9, "100 eV": 18.6, "200 eV": 16.4, "500 eV": 10.5, "1000 eV": 6.57}, "its_peak": {"eV": 100, "Å²": 18.6}, "BEB_rate_coefficient_for_Maxwellian_electrons_m³_per_s": {"kT = 2 eV": {"value": 5.3e-16, "with_the_methods'_highest_and_lowest_ionisation_energies": [2.7e-16, 5.3e-16]}, "kT = 3 eV": {"value": 3.1e-15, "with_the_methods'_highest_and_lowest_ionisation_energies": [2e-15, 3.1e-15]}, "kT = 5 eV": {"value": 1.8e-14, "with_the_methods'_highest_and_lowest_ionisation_energies": [1.4e-14, 1.8e-14]}, "kT = 10 eV": {"value": 9.8e-14, "with_the_methods'_highest_and_lowest_ionisation_energies": [8.7e-14, 9.8e-14]}}, "on_G₀W₀'s_levels": {"G₀W₀_levels_[binding_eV,kinetic_eV,electrons,make-up]": [[8.3, 93.2, 6, "65% Cr 3d, 23% O 2p"], [14.2, 55.3, 6, "35% C 2s, 35% O 2p"], [14.8, 61.9, 4, "33% Cr 3d, 27% C 2s"], [15.8, 56.0, 12, "72% O 2p, 27% C 2p"], [16.3, 50.8, 12, "56% O 2p, 36% C 2p"], [17.1, 59.8, 2, "54% O 2p"], [19.0, 70.7, 10, "54% O 2p, 20% O 2s"], [19.9, 49.3, 2, "32% C 2s, 25% C 2p"], [34.9, 78.8, 12, "57% O 2s"], [53.2, 82.8, 6, "98% Cr 3p", "DFT's"], [83.2, 45.5, 2, "94% Cr 3s", "DFT's"], [283.3, 435.4, 12, "99% C 1s", "DFT's"], [525.5, 793.7, 12, "100% O 1s", "DFT's"]], "BEB_cross_section_Å²": {"10 eV": 0.485, "12 eV": 1.05, "15 eV": 1.9, "20 eV": 5.43, "30 eV": 12.2, "50 eV": 18.8, "70 eV": 21.1, "100 eV": 21.8, "200 eV": 18.8, "500 eV": 11.9, "1000 eV": 7.42}, "its_peak": {"eV": 95, "Å²": 21.8}, "BEB_rate_coefficient_for_Maxwellian_electrons_m³_per_s": {"kT = 2 eV": 5.5e-16, "kT = 3 eV": 3.6e-15, "kT = 5 eV": 2.2e-14, "kT = 10 eV": 1.2e-13}, "agreement": "Its first level, at 8.29 eV, is within 1% of ωB97M-V's vertical ionisation energy. Its peak is 17% above that on Hartree–Fock's levels, and its rate at kT = 3 eV is 14% above theirs."}, "in_ωB97M-V": {"dipole_moment_D": 0.0, "mean_polarisability_Å³": 18.4}, "atoms_in_ωB97X-D3(BJ)_Å": "Cr 0.000 0.000 0.000; C 1.684 0.565 -0.702; O 2.690 0.902 -1.121; C -0.838 0.430 -1.661; O -1.338 0.685 -2.654; C -1.684 -0.565 0.702; O -2.689 -0.904 1.120; C -0.331 1.773 0.627; O -0.526 2.833 1.002; C 0.331 -1.774 -0.627; O 0.527 -2.833 -1.002; C 0.839 -0.430 1.661; O 1.340 -0.686 2.653", "notes_on_the_results": {"doubts": ["ωB97M-V lies 0.31 eV outside the other functionals' range for the vertical ionisation energy, so the main value is unsure. In smaller compounds of transition metals where it did so, CCSD(T) usually lay towards the others."]}, "run_times": ["ωB97X-D3(BJ) relaxations of a neutral species, with its vibrations, and its single points in four functionals and with spin–orbit coupling, and its ions at that structure, its Hartree–Fock orbitals and its dipole in small fields, in PySCF (13 atoms): 751 s on 16 vCPUs (AMD EPYC).", "ωB97X-D3(BJ) single points of a neutral and its cation, with the neutral's Hartree–Fock orbitals and G0W0 levels, in PySCF (13 atoms): 269 s on 16 vCPUs (Intel Xeon)."]}